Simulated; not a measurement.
{"formula": "CaNiSn3", "space_group": "I4mm", "property": "relaxed structure and formation energy", "method": {"name": "r²SCAN", "program": "dft", "known_error": "On alloys and other crystals with few anions or none in our tests, it missed measured formation enthalpies by 0.05 eV per atom and volumes by 1.5% on average. Its competing phases and elements may have used any of our builds. Put on one zero, their energies agreed within 0.13 meV per atom in nine of ten, but about one magnetic run in fifty ended in another state."}, "notes": ["A learned potential took the relaxation's first steps, and DFT finished it. No distortion of lower symmetry was looked for, except any that an order of spins or orbitals brings, so the crystal may be unstable against one.", "The values with spin–orbit coupling rest on a further run, with no atom moved. All the others leave it out.", "The hull is built from a list of measured and predicted phases of these elements, in the same method. Most of those were relaxed by a learned potential and then loosely by DFT, which in a few left the potential's cell as it was.", "In our tests the cohesive energies of 22 transition metals missed by 0.4 eV per atom on average, and a compound carries its elements' errors in proportion.", "The states at the Fermi level are averaged over about 0.1 eV.", "A label such as Sn1 counts that element's sites, in the structure's order.", "The formation energy is relative to fcc Ca, ferromagnetic fcc Ni and grey Sn.", "r²SCAN puts grey tin, the reference for Sn, about 0.1 eV per atom too far below white tin, the metal (against the real difference in Mehl et al., arXiv:2010.07168). So a metal's formation energy can be about 0.1 eV too high for each Sn atom, as our fit to measured intermetallics also finds, with a wide scatter. That changes its energy above the hull only where elemental Sn is a competing phase."], "structure": {"cell": {"a": 4.674, "c": 10.855}, "sites": [["Ca", "2a", 0, 0, 0], ["Ni", "2a", 0, 0, 0.3367], ["Sn", "2a", 0, 0, 0.5622], ["Sn", "4b", 0, 0.5, 0.2459]], "relaxed_in": "r²SCAN", "before_relaxation": {"source": "a guess, made by putting other elements into another crystal's structure, and relaxing or resizing it with learned potentials", "space_group": "I4mm", "cell": {"a": 4.695, "c": 10.762}, "sites": [["Ca", "2a", 0, 0, 0], ["Ni", "2a", 0, 0, 0.3362], ["Sn", "2a", 0, 0, 0.5634], ["Sn", "4b", 0, 0.5, 0.2455]]}}, "values": {"formation_energy_eV_per_atom": -0.361, "energy_above_hull_meV_per_atom": 55, "cohesive_energy_eV_per_atom": 3.66, "band_gap_eV": 0.0, "states_at_fermi_level_per_eV_per_atom": 0.32, "unenhanced_sommerfeld_coefficient_mJ_per_K2_per_mol_of_atoms": 0.75, "density_g_per_cm3": 6.37, "volume_Å3_per_atom": 23.71, "magnetic_order": "none", "formation_energy_with_spin_orbit_eV_per_atom": -0.36, "band_gap_with_spin_orbit_eV": 0.0, "states_at_fermi_level_with_spin_orbit_per_eV_per_atom": 0.31, "dimensions_of_bonding": 3, "is_polar": true, "nearest_neighbours_Å": {"Ni–Sn": 2.45, "Ca–Sn": 3.37}, "neighbours": {"Ca": "12 Sn (4 at 3.37, 4 at 3.55 and 4 at 3.62 Å) and 5 Ni (1 at 3.65 and 4 at 3.75 Å)", "Ni": "5 Sn (1 at 2.45 and 4 at 2.54 Å) and 5 Ca (1 at 3.65 and 4 at 3.75 Å)", "Sn1": "1 Ni at 2.45 Å, 4 Sn at 3.07 Å and 4 Ca at 3.37 Å", "Sn2": "2 Ni at 2.54 Å (134° apart), 6 Sn (2 at 3.07 and 4 at 3.30 Å) and 4 Ca (2 at 3.55 and 2 at 3.62 Å)"}, "lowest_mixture_of_other_formulas": [{"formula": "CaSn2", "space_group": "R-3m", "share_of_atoms": 0.6, "formation_energy_eV_per_atom": -0.548, "structure_is_by_analogy": true}, {"formula": "NiSn", "space_group": "P6_3/mmc", "share_of_atoms": 0.4, "formation_energy_eV_per_atom": -0.21}], "energy_above_that_mixture_meV_per_atom": 52}, "notes_on_the_results": {"notes": ["The crystal lies 55 meV per atom above another structure of this formula, one from Alexandria in space group Cmmm. That structure has a formation energy of −0.416 eV per atom and 24.0 Å³ per atom, and is listed with 10 atoms in its primitive cell. On its own mesh of k-points, that structure's gap is zero in r²SCAN.", "The relaxed crystal is itself among the listed phases, one built by analogy with a form of SrNiSn₃.", "No lower state came from starting with parallel or opposed spins."]}, "run_times": {"relaxation_and_ground_state": ["The learned potential PET-OMat, first guess at the structure, which DFT may not use (5 atoms): 9 s on 4 vCPUs (Intel Xeon).", "r²SCAN single point, 8 runs: from 8 s (5 atoms, 256 k-points, light settings) to 29 s (10 atoms, 128 k-points, spin-polarised, light settings) on 4 vCPUs (Intel Xeon), summing to 2.2 min.", "r²SCAN single point (10 atoms, 128 k-points, spin-polarised, light settings): 11 s on 16 vCPUs (Intel Xeon).", "r²SCAN relaxation (5 atoms, 400 k-points, 6 steps): 32 s on 4 vCPUs (Intel Xeon).", "r²SCAN single point with band energies (5 atoms, 400 k-points, bands at 172 k-points): 30 s on 4 vCPUs (Intel Xeon).", "r²SCAN single point with density of states (5 atoms, 147 k-points, 1,176-point k-mesh for the density of states): 18 s on 4 vCPUs (Intel Xeon).", "r²SCAN+SOC single point with density of states (5 atoms, 147 k-points, 1,176-point k-mesh for the density of states): 18 s on 16 vCPUs (Intel Xeon).", "Together these used 23 vCPU-minutes."]}}